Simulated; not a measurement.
{"formula": "RbK2PtO2", "space_group": "Pnnm", "property": "magnetic ground state among collinear orders", "method": {"name": "r²SCAN", "program": "dft", "known_error": "On insulators without a U in our tests, it told rightly whether a magnet has a net moment or is an antiferromagnet in 124 of 135, missed measured ordered moments by 0.4 μB on average, and gave an order to 9 of 22 that really have none. Its competing phases and elements may have used any of our builds. Put on one zero, their energies agreed within 0.13 meV per atom in nine of ten, but about one magnetic run in fifty ended in another state."}, "notes": ["The moments are spins alone, and a site's is that within a sphere whose radius is about 0.4 of its atom's shortest bond.", "The values with spin–orbit coupling rest on a further run, with no atom moved and the spins started along c. All the others leave it out.", "The magnetic orders were compared without spin–orbit coupling, which is strong on Pt, and can change which is lowest."], "caution": "Some of these results are doubtful; see the notes after them.", "structure": {"cell": {"a": 5.863, "b": 10.538, "c": 4.503}, "sites": [["Rb", "2a", 0, 0, 0], ["K", "4g", 0.4113, 0.2267, 0], ["Pt", "2c", 0, 0.5, 0], ["O", "4g", 0.2428, 0.6249, 0]], "relaxed_in": "r²SCAN", "starting_structure": "a calculated one from the Alexandria database"}, "values": {"magnetic_order": "ferromagnetic", "kind_of_order_is_decided_in_this_method": false, "net_moment_μB_per_formula_unit": 1.0, "magnetisation_T": 0.084, "site_moments_μB": {"Pt": 0.4, "O": 0.21}, "with_spin_orbit": {"sizes_of_spin_moments_μB": {"Pt": 0.33, "O": 0.17}, "net_spin_moment_μB_per_formula_unit": 0.82}, "without_it_on_the_same_k_points": {"sizes_of_spin_moments_μB": {"Pt": 0.4, "O": 0.21}, "net_spin_moment_μB_per_formula_unit": 1.0}, "list_of_orders": [{"order": "spins opposed in all of the Pt–Pt pairs at 4.50 Å, none at 5.86 Å and half at 6.44 Å", "energy_meV_per_magnetic_atom": -0.2}, {"order": "spins opposed in none of the Pt–Pt pairs at 4.50 Å, none at 5.86 Å and half at 6.44 Å", "energy_meV_per_magnetic_atom": 0.0}, {"order": "parallel spins", "energy_meV_per_magnetic_atom": 0}, {"order": "spins opposed in none of the Pt–Pt pairs at 4.50 Å, none at 5.86 Å and all at 6.44 Å", "energy_meV_per_magnetic_atom": 0.0}]}, "ground_state": {"method": "r²SCAN", "program": "dft", "energy_above_hull_meV_per_atom": 0}, "notes_on_the_results": {"notes": ["By their coarse meshes of k-points, the list's energies can be several meV off.", "The lowest orders that were compared lie within 1 meV per magnetic atom of each other, so in this method the crystal would order only below about 10 K, if at all, unless other pairs of spins couple more strongly.", "The magnetic order is undecided, since the lowest states are too close to rank with confidence. One of them has opposed spins and no net moment, and the values are for another.", "No state is clearly lower than this one, of those found from seven collinear starts. The list's distances and energies, per Pt, are from rougher runs with fewer k-points, on the structure relaxed from parallel spins. With the full k-points, and relaxed only where that promised a gain, the best other state lies 0.2 meV per Pt lower. That is so slight that parallel spins are shown by convention. The gap depends on the order: in r²SCAN and on the same k-points, another state, with opposed spins and no net moment, has a gap that is 0.11 eV wider. The list leaves out further states, from +0.1 up.", "Without a U, the gap in r²SCAN of a compound with moments on an open d shell can be several times too narrow."]}}